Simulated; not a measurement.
{"formula": "ZnScF5", "space_group": "C2/c", "property": "electric field gradients and quadrupole couplings", "method": {"name": "r²SCAN", "program": "dft", "known_error": "In our tests on 74 crystals, 83 quadrupole couplings of various elements lay typically 10% from the measured ones, and within 25% four times in five, though small ones can be far off."}, "notes": ["The gradients are for atoms at rest. Vzz is the tensor's principal value of largest size. A coupling is the size of eQVzz/h, for the isotope's tabulated quadrupole moment Q (Stone, IAEA, INDC(NDS)-0833, 2021). A site's number counts its element's sites in the structure's order.", "The remaining notes are on the crystal's structure and ground state.", "The gap of a halide in r²SCAN is typically 25 to 35% too narrow, by our tests."], "caution": "The crystal's structure or ground state is in some doubt; see the notes after the results.", "structure": {"cell": {"a": 8.631, "b": 6.318, "c": 7.727, "beta": 117.02}, "sites": [["Zn", "4e", 0, 0.5181, 0.25], ["Sc", "4a", 0, 0, 0], ["F", "4e", 0, 0.8875, 0.25], ["F", "8f", 0.0319, 0.3033, 0.4527], ["F", "8f", 0.2448, 0.445, 0.8562]], "relaxed_in": "r²SCAN", "starting_structure": "a calculated one from the Alexandria database"}, "values": {"sites": {"Zn": {"Vzz_1e21_V_per_m2": -7.14, "asymmetry": 0.06, "isotope": "67Zn", "quadrupole_coupling_size_MHz": 21.1, "highest_NQR_line_MHz": 6.31}, "Sc": {"Vzz_1e21_V_per_m2": 3.33, "asymmetry": 0.6, "Vzz_axis": "at 78° to its shortest bond (to F)", "isotope": "45Sc", "quadrupole_coupling_size_MHz": 17.7, "highest_NQR_line_MHz": 3.65}, "F1": {"Vzz_1e21_V_per_m2": -5.3, "asymmetry": 0.35}, "F2": {"Vzz_1e21_V_per_m2": 6.5, "asymmetry": 0.61}, "F3": {"Vzz_1e21_V_per_m2": 9.63, "asymmetry": 0.07}}}, "ground_state": {"method": "r²SCAN", "program": "dft", "energy_above_hull_meV_per_atom": 63, "magnetic_order": "none"}, "notes_on_the_results": {"notes": ["The remaining notes are on the crystal's structure and ground state.", "The crystal's relaxation moved far from the starting structure."]}, "run_times": {"this_property": ["r²SCAN single point with electric field gradients (14 atoms, 245 k-points): 5 s on 16 vCPUs (AMD EPYC)."]}}